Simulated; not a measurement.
{"formula": "Ba2Si5N8", "space_group": "Pmn2_1", "property": "point defect", "of": {"defect": "La on Ba's site", "site": ["Ba", "2a", 0, 0.1201, 0]}, "method": {"name": "r²SCAN supercell at one k-point, searched from several starting structures in PBEsol, corrected for its size, and set against HSE06's band edges", "program": "VASP 6.6.1, with our DFT code for the band edges and the permittivity, and pydefect 0.10.1 for the correction"}, "notes": ["Charges from +1 to −1 were calculated, in a supercell of 120 atoms whose images lie 11.7 Å apart. There, at one mean-value k-point, away from Γ, VASP relaxed twelve defect structures with PBEsol, and then, with r²SCAN, the best at each charge that the defect held. A relaxation stops, often at its first step in the second functional, once it is predicted to gain under 4 meV more in the first or 8 meV in the second, and that gain is counted. One that runs out of steps may have up to 50 meV left. The size correction (after Kumagai and Oba) uses a static permittivity of 10.2 to 12.2 by axis. Of two sites it is on the one that is lowest at a charge of +1, by 0.01 eV in PBEsol. Its other charges were started only there, and on another site its levels may differ.", "The remaining notes are on the crystal's structure and ground state.", "The gap in r²SCAN is typically 20 to 30% too narrow, by our tests."], "caution": "Some of these results are doubtful; see the notes after them.", "values": {"host_band_gap_eV": 4.13, "stable_charges": [1, 0], "further_charges_may_be_stable": true, "transition_levels": [{"charges": "+1/0", "above_valence_band_eV": null, "below_conduction_band_eV": null}], "formation_energy_with_fermi_level_at_valence_band_top_eV": {"+1": -2.28, "0": null}, "formation_energy_with_fermi_level_in_mid_gap_eV": -0.22, "growth_for_these_energies": {"favours_the_defect": "most", "chemical_potentials_from_elements_at_0_K_eV": {"La": -1.73, "Ba": -1.0}, "in_equilibrium_with": ["solid LaSi₂ from the Materials Project", "solid BaSi₆N₈ from the Materials Project", "solid La₃Si₆N₁₁ from the Materials Project"]}, "unpaired_electrons": {"+1": 0, "0": 1}}, "structure": {"cell": {"a": 5.784, "b": 6.968, "c": 9.387}, "sites": [["Ba", "2a", 0, 0.1201, 0], ["Ba", "2a", 0, 0.1442, 0.3676], ["Si", "2a", 0, 0.5804, 0.9072], ["Si", "2a", 0, 0.6001, 0.4712], ["Si", "2a", 0, 0.9475, 0.6903], ["Si", "4b", 0.2493, 0.6639, 0.1887], ["N", "2a", 0, 0.4235, 0.6031], ["N", "2a", 0, 0.5818, 0.0973], ["N", "2a", 0, 0.8014, 0.8386], ["N", "2a", 0, 0.8242, 0.5327], ["N", "4b", 0.2383, 0.0947, 0.6982], ["N", "4b", 0.2469, 0.554, 0.3611]], "relaxed_in": "r²SCAN", "starting_structure": "a calculated one from the Materials Project"}, "ground_state": {"method": "r²SCAN", "program": "our DFT code", "energy_above_hull_meV_per_atom": 0, "magnetic_order": "none"}, "notes_on_the_results": {"notes": ["Aligned by the mean electrostatic potential, HSE06's valence-band top lies 0.63 eV below r²SCAN's, and its conduction-band bottom 0.23 eV above r²SCAN's, whose gap is 3.27 eV with the supercell's settings. Unless it is said below, a deep level stays put while those edges move, so its depth changes by that edge's shift.", "It isn't known whether the defect can turn negative.", "At a charge of +1, it has 9 N at 2.47 to 3.03 Å and 1 Si at 3.02 Å, where Ba had 9 N at 2.69 to 3.16 Å and 1 Si at 3.15 Å. At a charge of 0 the defect has the localised electron. 80% of its orbital is on one La, with 6% on one Ba nearby. The La's 10 bonds to N, of 2.47 to 3.45 Å, change by between −0.09 and +0.19 Å.", "The following capture's numbers are only for information, and aren't settled, since the energy of one of its two charges isn't. At a charge of 0 the defect can capture a hole from the valence-band top, which frees 3.30 eV. The atoms then move, by 2.7 amu^½ Å in mass-weighted distance, and give 0.63 eV to phonons, so the emission peaks at 2.66 eV. Of that relaxation, 0.22 eV is the correction for the cell's size, mostly for the ions' polarisation beyond it. The motion and its forces are only those within the cell. By the forces that set off that motion, the phonons' mean energy is 55 meV, and so the Huang–Rhys factor is 11. That makes the band 0.44 eV wide at half its height in the cold, and 0.50 eV at 300 K. The two states' parabolas cross 2.8 eV up, which is the classical barrier to capture without light. Any error in HSE06's gap passes into these energies.", "Where La has a partly filled d or f shell, its levels are less sure, since r²SCAN misplaces such a shell. At a charge of −1 the extra electrons spread widely from each of the search's usual starting structures that settled in PBEsol, whose conduction band lies too low. So four distorted starting structures were relaxed again at a k-point where that band lies 0.20 eV higher. The lowest structure that kept those electrons localised gave no such state back at the usual k-point, with its atoms held. A DX centre isn't ruled out.", "These further numbers aren't settled. A state at a charge of −1 isn't counted, since this method can't put a further, loosely held electron on the same footing as the trapped first one. If it is counted, then by r²SCAN's own states, at +1, 0 and −1, without the trapped one, (0/−1) lies 0.19 eV below the conduction-band bottom. A carrier in a wide orbital is counted from its band edge there, and moves with it from r²SCAN to HSE06. The energy of so spread an electron depends on the cell. At its one k-point, the perfect crystal's lowest empty level lies 0.04 eV above the conduction-band bottom.", "At a charge of 0 the electron settles on La, whose empty 4f levels r²SCAN puts too low, so that charge's energy and levels aren't settled.", "These numbers aren't settled, and are only for information. With the Fermi level at the valence-band top, the formation energy came out at 1.02 eV at a charge of 0. A localised carrier's energy is from an orbital of the distorted cell without it, and moves with its band edge from r²SCAN to HSE06. Counted from the valence-band top, the runs put the level (+1/0) at 3.30 eV.", "N₂ is taken as no richer than at 1000 K and 1 bar, and all else is at 0 K. With the Fermi level less than 2.28 eV above the valence-band top its energy is below zero, so it would form until it had pushed the Fermi level back.", "Only the nearest neighbours are listed, so longer bonds may be left out. HSE06 often makes so wide a gap too narrow, by a few tenths of an eV or, in the widest, by over 2 eV, so levels may lie further from one edge or both than is given, and one just inside the true gap may be missed. The edges' error also passes into the formation energies of charged states, and of those with a shallow or localised carrier."], "on_the_method": {"known_error": "Twenty donors' levels were 0.15 eV from measured ones on average, but the seven deeper than 0.1 eV were 0.4 off and the worst 1.4; formation energies were 0.5 eV off for Schottky and Frenkel pairs, nearly all in halides, and a like calculation of neutral oxygen vacancies was 0.8 eV off."}}, "run_times": {"this_property": ["Our DFT code, r²SCAN single point (30 atoms, 24 k-points): 14 s on 4 vCPUs (AMD EPYC).", "Our DFT code, HSE06 single point with band energies (30 atoms, 18 k-points, bands at 2 k-points): 1.9 min on 16 vCPUs (AMD EPYC).", "Our DFT code, r²SCAN single point with band energies (30 atoms, 75 k-points, bands at 4 k-points): 9 s on 16 vCPUs (AMD EPYC).", "Our DFT code, r²SCAN DFPT Γ-point phonons, permittivity and Born charges with their ground state (30 atoms, 24 k-points, further k-points of its own for the field's response): 82 s on 16 vCPUs (AMD EPYC).", "pydefect, finite-size charge corrections, 19 runs: 2 to 6 s each on 4 vCPUs, summing to 59 s.", "Its runs, timed or not, include those on the perfect crystal, and any on an element, but not those behind its hull of competing phases."]}}